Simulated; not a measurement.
{"formula": "RbBaFeH6", "space_group": "F-43m", "property": "relaxed structure and formation energy", "method": {"name": "r²SCAN", "program": "dft", "known_error": "On compounds other than oxides and halides in our tests, it missed measured formation enthalpies by 0.06 eV per atom and volumes by 1.6% on average. Its competing phases and elements may have used any of our builds. Put on one zero, their energies agreed within 0.13 meV per atom in nine of ten, but about one magnetic run in fifty ended in another state."}, "notes": ["A learned potential took the relaxation's first steps, and DFT finished it. No distortion of lower symmetry was looked for, except any that an order of spins or orbitals brings, so the crystal may be unstable against one.", "The hull is built from a list of measured and predicted phases of these elements, in the same method. Most of those were relaxed by a learned potential and then loosely by DFT, which in a few left the potential's cell as it was.", "In our tests the cohesive energies of 22 transition metals missed by 0.4 eV per atom on average, and a compound carries its elements' errors in proportion.", "The formation energy leaves out zero-point energy, which matters with so much hydrogen.", "Our list of phases has no other structure of this formula, so none was compared.", "r²SCAN can choose the wrong magnetic order, or give one to a crystal that really has none.", "r²SCAN puts the magnetic metals Cr, Fe and Co too low in energy beside many of their compounds, so this crystal's energy above the hull may be too high."], "caution": "Some of these results are doubtful; see the notes after them.", "values": {"formation_energy_eV_per_atom": -0.335, "energy_above_hull_meV_per_atom": 2, "cohesive_energy_eV_per_atom": 2.72, "band_gap_eV": 1.25, "gap_is_direct": false, "least_direct_gap_eV": 1.3, "density_g_per_cm3": 3.65, "volume_Å3_per_atom": 14.38, "magnetic_order": "ferromagnetic", "kind_of_order_is_decided_in_this_method": false, "net_moment_μB_per_formula_unit": 1.0, "dimensions_of_bonding": 3, "is_polar": false, "nearest_neighbours_Å": {"Fe–H": 1.6, "Ba–H": 2.87, "Rb–H": 2.87}, "neighbours": {"Rb": "12 H at 2.87 Å [distorted RbH₁₂ cuboctahedron]", "Ba": "12 H at 2.87 Å [distorted BaH₁₂ cuboctahedron]", "Fe": "6 H at 1.60 Å [FeH₆ octahedron]", "H": "1 Fe at 1.60 Å, 2 Rb at 2.87 Å and 2 Ba at 2.87 Å"}, "shortest_distances_of_other_pairs_Å": {"Rb–Fe": 3.48, "Ba–Fe": 3.48}, "lowest_mixture_of_other_formulas": [{"formula": "Ba2FeH6", "space_group": "Fm-3m", "share_of_atoms": 0.5, "formation_energy_eV_per_atom": -0.543, "structure_is_by_analogy": true}, {"formula": "Rb3FeH6", "space_group": "Fm-3m", "share_of_atoms": 0.37, "formation_energy_eV_per_atom": -0.178, "structure_is_from": "Alexandria"}, {"formula": "H2", "share_of_atoms": 0.111}, {"formula": "Fe", "share_of_atoms": 0.018}], "energy_above_that_mixture_meV_per_atom": 2}, "structure": {"cell": {"a": 8.03}, "sites": [["Rb", "4a", 0, 0, 0], ["Ba", "4b", 0.5, 0.5, 0.5], ["Fe", "4c", 0.25, 0.25, 0.25], ["H", "24g", 0.0503, 0.25, 0.25]], "relaxed_in": "r²SCAN", "before_relaxation": {"source": "a calculated one, made by putting other elements into a structure from the Materials Project or the Crystallography Open Database and relaxing it with the learned potential PET-OMat", "space_group": "F-43m", "cell": {"a": 8.107}, "sites": [["Rb", "4a", 0, 0, 0], ["Ba", "4b", 0.5, 0.5, 0.5], ["Fe", "4c", 0.25, 0.25, 0.25], ["H", "24g", 0.0505, 0.25, 0.25]]}}, "notes_on_the_results": {"notes": ["Through its 12 H, Ba shares faces with 4 Fe, and corners with 12 Ba. Through its 6 H, Fe shares faces with 4 Ba. That count leaves out Rb.", "The formation energy is relative to bcc Rb, bcc Ba, ferromagnetic bcc Fe and H₂ molecules.", "The magnetic order is undecided, since the lowest states are too close to rank with confidence.", "The gap depends on the order: in r²SCAN and on the same k-points, another state, with opposed spins and no net moment, has a gap that is 0.09 eV wider.", "A distortion to a lower symmetry strains the crystal by up to 0.3% and shifts atoms by up to 0.05 Å, which is averaged out in the structure that is given.", "The band gap is indirect, from Γ to L. Both edges of the gap belong to the minority spin. The least direct gap within one spin lies at L.", "Without a U, the gap in r²SCAN of a compound with moments on an open d shell can be several times too narrow."]}, "run_times": {"relaxation_and_ground_state": ["r²SCAN single point, 10 runs (spin-polarised): from 16 s (9 atoms, 4×4×4 k-mesh) to 62 s (18 atoms, 32 k-points) on 4 vCPUs (Intel Xeon), summing to 5.6 min.", "r²SCAN single point, 7 runs (18 atoms, spin-polarised): from 18 s (216 k-points, light settings) to 44 s (392 k-points) on 16 vCPUs, summing to 3.0 min.", "r²SCAN relaxation, 3 runs (spin-polarised): from 32 s (9 atoms, 7×7×7 k-mesh, 4 steps) to 2.9 min (18 atoms, 196 k-points, 5 steps) on 16 vCPUs, summing to 4.1 min.", "r²SCAN relaxation (18 atoms, 32 k-points, spin-polarised, 5 steps): 1.8 min on 4 vCPUs (Intel Xeon).", "r²SCAN single point (9 atoms, 7×7×7 k-mesh, light settings): 9 s on 4 vCPUs (Intel Xeon).", "r²SCAN single point (18 atoms, 256 k-points, spin-polarised, light settings): 11 s on 16 vCPUs (Intel Xeon).", "r²SCAN single point, 3 runs (spin-polarised): from 44 s (9 atoms, 7×7×7 k-mesh) to 2.1 min (18 atoms, 196 k-points) on 4 vCPUs (Intel Xeon), summing to 3.7 min.", "r²SCAN relaxation (18 atoms, 32 k-points, spin-polarised, 2 steps): 32 s on 4 vCPUs (Intel Xeon).", "r²SCAN single point with band energies, 3 runs (9 atoms, 7×7×7 k-mesh, spin-polarised): from 27 s (bands at 12 k-points) to 68 s (bands at 62 k-points) on 4 vCPUs (Intel Xeon), summing to 2.4 min.", "Together these used 2.9 vCPU-hours."]}}